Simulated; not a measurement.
{"formula": "Y2SiO5", "space_group": "P2_1/c", "property": "point defect", "of": {"defect": "Er on Y's site", "site": ["Y", "4e", 0.0268, 0.1253, 0.2325]}, "method": {"name": "r²SCAN supercell at one k-point, searched from several starting structures in PBEsol, corrected for its size, and set against HSE06's band edges, with the 4f electrons of Er held in the core, as many as Er³⁺ has", "program": "VASP 6.6.1, with our DFT code for the band edges and the permittivity, and pydefect 0.10.1 for the correction", "known_error": "This sort of defect wasn't checked systematically, but donors' levels deeper than 0.1 eV were 0.4 eV from measured ones on average, and anion vacancies' 0.6 eV; any level at which the 4f shell of Er gains or loses an electron is missing, and so is any charge that needs one; formation energies were 0.5 eV off for Schottky and Frenkel pairs, nearly all in halides, and a like calculation of neutral oxygen vacancies was 0.8 eV off."}, "notes": ["The 4f electrons of Er are held in the core, so any band edge, level or trapping that they would bring is left out.", "O₂ is taken as no richer than at 1000 K and 1 bar, and all else is at 0 K.", "An electron that might trap itself beside it wasn't sought. Only the nearest neighbours are listed, so longer bonds may be left out. HSE06 often makes so wide a gap too narrow, by a few tenths of an eV or, in the widest, by over 2 eV, so levels may lie further from one edge or both than is given, and one just inside the true gap may be missed. The edges' error also passes into the formation energies of charged states, and of those with a shallow or localised carrier.", "The remaining notes are on the crystal's structure and ground state.", "The gap in r²SCAN is typically 20 to 30% too narrow, by our tests."], "caution": "Some of these results are doubtful; see the notes after them.", "values": {"host_band_gap_eV": 6.52, "stable_charges": [0], "transition_levels": [], "formation_energy_with_fermi_level_at_valence_band_top_eV": {"0": 0.14}, "formation_energy_with_fermi_level_in_mid_gap_eV": 0.14, "growth_for_these_energies": {"favours_the_defect": "most", "chemical_potentials_from_elements_at_0_K_eV": {"Er": -2.59, "Y": -2.33}, "in_equilibrium_with": ["solid Er₂SiO₅ from the Materials Project"]}}, "structure": {"cell": {"a": 9.051, "b": 6.872, "c": 6.689, "beta": 106.13}, "sites": [["Y", "4e", 0.0268, 0.1253, 0.2325], ["Y", "4e", 0.3763, 0.1394, 0.0621], ["Si", "4e", 0.2995, 0.5884, 0.0277], ["O", "4e", 0.1153, 0.6352, 0.9922], ["O", "4e", 0.1139, 0.119, 0.94], ["O", "4e", 0.292, 0.0713, 0.3404], ["O", "4e", 0.3747, 0.0487, 0.728], ["O", "4e", 0.3961, 0.7188, 0.5216]], "relaxed_in": "r²SCAN", "starting_structure": "a calculated one from the Open Quantum Materials Database"}, "ground_state": {"method": "r²SCAN", "program": "our DFT code", "energy_above_hull_meV_per_atom": 12, "magnetic_order": "none"}, "notes_on_the_results": {"notes": ["Charges from +4 to −2 were calculated, in a supercell of 64 atoms whose images lie 9.6 Å apart. There, at one mean-value k-point, away from Γ, VASP relaxed 20 defect structures with PBEsol, and then, with r²SCAN, the best at each charge that the defect held. A relaxation stops, often at its first step in the second functional, once it is predicted to gain under 4 meV more in the first or 8 meV in the second, and that gain is counted. One that runs out of steps may have up to 50 meV left. The size correction (after Kumagai and Oba) uses a static permittivity of 12.0 to 13.8 by axis. Of two sites it is on the one that is lowest at a charge of 0, by 0.02 eV in PBEsol. Its other charges were started only there, and on another site its levels may differ.", "Aligned by the mean electrostatic potential, HSE06's valence-band top lies 0.80 eV below r²SCAN's, and its conduction-band bottom 0.31 eV above r²SCAN's, whose gap is 5.41 eV with the supercell's settings. Unless it is said below, a deep level stays put while those edges move, so its depth changes by that edge's shift.", "At a charge of 0, it has 7 O at 2.20 to 2.52 Å, where Y had 7 O at 2.23 to 2.52 Å. At a charge of +1 the defect has the localised hole. It is shared by two O, which close from 2.65 to 2.23 Å and hold 43% and 40% of its orbital.", "At a charge of +2 it or the atoms near it can rearrange, but the best such structure that was found misses being stable by 0.66 eV where it comes nearest: it has 7 O at 2.10 to 2.37 Å, where Y had 7 O at 2.23 to 2.52 Å, and lies 0.4 Å off the site, and 2 O atoms have moved 0.7 Å off their sites.", "The following capture's numbers are only for information, and aren't settled, since the energy of one of its two charges isn't. At a charge of +1 the defect can capture an electron from the conduction-band bottom, which frees 5.53 eV. The atoms then move, by 3.0 amu^½ Å in mass-weighted distance, and give 1.59 eV to phonons, so the emission peaks at 3.94 eV. Of that relaxation, 0.40 eV is the correction for the cell's size, mostly for the ions' polarisation beyond it. The motion and its forces are only those within the cell. By the forces that set off that motion, the phonons' mean energy is 69 meV, and so the Huang–Rhys factor is 23. That makes the band 0.78 eV wide at half its height in the cold, and 0.83 eV at 300 K. The two states' parabolas cross 2.4 eV up, which is the classical barrier to capture without light. Any error in HSE06's gap passes into these energies.", "A hole traps itself beside it by 0.99 eV, and in the perfect crystal by 0.96 eV, so the defect hardly binds it, and the energy and levels at a charge of +1 aren't counted.", "These numbers aren't settled, and are only for information. With the Fermi level at the valence-band top, the formation energy came out at −0.19 eV at a charge of +2 and −0.85 eV at +1. A localised carrier's energy is from an orbital of the distorted cell without it, and moves with its band edge from r²SCAN to HSE06. Counted from the valence-band top, the runs put the level (+1/0) at 0.99 eV.", "The remaining notes are on the crystal's structure and ground state.", "The crystal lies 12 meV per atom above another structure of this formula, a measured one (COD 1542007) in space group C2/c."]}, "run_times": {"this_property": ["Our DFT code, r²SCAN single point (32 atoms, 24 k-points): 12 s on 4 vCPUs (AMD EPYC).", "Our DFT code, HSE06 single point with band energies (32 atoms, 18 k-points, bands at 2 k-points): 91 s on 16 vCPUs (AMD EPYC).", "Our DFT code, r²SCAN single point with band energies (32 atoms, 54 k-points, bands at 4 k-points): 13 s on 16 vCPUs (AMD EPYC).", "Our DFT code, r²SCAN DFPT Γ-point phonons, permittivity and Born charges with their ground state (32 atoms, 24 k-points, further k-points of its own for the field's response): 72 s on 16 vCPUs (AMD EPYC).", "pydefect, finite-size charge corrections, 26 runs: 2 to 4 s each on 4 vCPUs (AMD EPYC), summing to 76 s.", "Its runs, timed or not, include those on the perfect crystal, and any on an element, but not those behind its hull of competing phases."]}}